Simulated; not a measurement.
{"formula": "In2TeCl", "space_group": "Pmmn", "property": "electric field gradients and quadrupole couplings", "method": {"name": "r²SCAN+rVV10", "program": "dft", "known_error": "In our tests on 74 crystals, 83 quadrupole couplings of various elements lay typically 10% from the measured ones, and within 25% four times in five, though small ones can be far off."}, "notes": ["The gradients are for atoms at rest. Vzz is the tensor's principal value of largest size. A coupling is the size of eQVzz/h, for the isotope's tabulated quadrupole moment Q (Stone, IAEA, INDC(NDS)-0833, 2021). A site's number counts its element's sites in the structure's order.", "Spin–orbit coupling is left out, which can move the gradients at and beside In and Te. In our tests it moved some heavy elements' by next to nothing, and Bi's in Bi₂Se₃ by over half."], "caution": "Some of these results are doubtful; see the notes after them.", "structure": {"origin_choice": 2, "cell": {"a": 4.545, "b": 5.918, "c": 8.95}, "sites": [["In", "2a", 0.25, 0.25, 0.0984], ["In", "2a", 0.25, 0.25, 0.5956], ["Te", "2b", 0.25, 0.75, 0.142], ["Cl", "2b", 0.25, 0.75, 0.684]], "relaxed_in": "r²SCAN+rVV10", "starting_structure": "a calculated one from the Alexandria database"}, "values": {"sites": {"In1": {"Vzz_1e21_V_per_m2": -8.7, "asymmetry": 0.19, "isotope": "115In", "quadrupole_coupling_size_MHz": 162, "highest_NQR_line_MHz": 27.0}, "In2": {"Vzz_1e21_V_per_m2": 4.36, "asymmetry": 0.57, "isotope": "115In", "quadrupole_coupling_size_MHz": 81.4, "highest_NQR_line_MHz": 13.2}, "Te": {"Vzz_1e21_V_per_m2": 25.0, "asymmetry": 0.1}, "Cl": {"Vzz_1e21_V_per_m2": -0.58, "asymmetry": 0.82, "Vzz_axis": "along c", "isotope": "35Cl", "quadrupole_coupling_size_MHz": 1.14, "highest_NQR_line_MHz": 0.629}}}, "ground_state": {"method": "r²SCAN+rVV10", "program": "dft", "energy_above_hull_meV_per_atom": 99, "magnetic_order": "none"}, "notes_on_the_results": {"notes": ["At Cl, a coarser mesh of k-points changes the gradient by 14%.", "By Löwdin's projections, Cl's p orbital along the axis of Vzz holds 1.81 electrons, and the two across it 1.80 each on average. These counts move charge from anions to cations, so they compare only between sites with like neighbours, and to about 0.03 electron. In our tests an imbalance of under 0.2 electron followed the gradient poorly.", "At In1, In2 and Te, a coarser mesh of k-points may change the gradient by up to a quarter, or by 0.04 × 10²¹ V/m² where it is small.", "Where the asymmetry is near 1, Vzz's sign and axis say little."]}, "run_times": {"this_property": ["r²SCAN+rVV10 single point with electric field gradients, 2 runs (8 atoms): 19 s (756 k-points) and 32 s (1,680 k-points) on 16 vCPUs (Intel Xeon).", "r²SCAN+rVV10 single point (8 atoms, 378 k-points): 18 s on 16 vCPUs (Intel Xeon).", "Together these used 18 vCPU-minutes."]}}